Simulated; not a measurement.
{"molecule": "n-C3F7OCF=CF2", "what": "The cross section and rate for the ionisation of perfluoro(propyl vinyl ether) by electrons, with its polarisability, in the gas", "formula": "C5F10O", "smiles": "FC(F)=C(F)OC(F)(F)C(F)(F)C(F)(F)F", "about": "Each species is calculated as one molecule in vacuum, in its lowest form found. Molecules are chosen to fill series, and some have never been made.", "series": ["The ions of fluorinated ethers with three to five carbons, in the gas"], "method": {"structure": "The lowest form found of the neutral, a singlet, from starts that the learned potential OrbMol-v2 proposed. It was relaxed in ωB97X-D3(BJ), in PySCF.", "cross_section": "The binary-encounter-Bethe (BEB) model of Kim and Rudd (Phys. Rev. A 50, 3954), a formula with no fitted constant, on the binding and kinetic energies of Hartree–Fock orbitals from PySCF 2.15.1. Those are in def2-TZVP. The level with the largest share (99%) of the orbital that ωB97X-D3(BJ)'s ion lacks is moved to ωB97M-V's vertical ionisation energy, as is any that lies above that, and the others keep Hartree–Fock's energies, which are often too deep. The rates depend strongly on those levels, so they're rougher than the peak. It's the total over all the ions that a collision gives, but leaves out excitation followed by autoionisation. Orbitals of like energies are listed together.", "on_G₀W₀'s_levels": "The same sum, on ωB97X-D3(BJ)'s orbitals in that basis, with their binding energies from PySCF's G₀W₀ (density-fitted, by analytic continuation), and with no level moved. Each estimates a band of the photoelectron spectrum, without spin–orbit coupling, though beyond about 20 eV a real band often breaks up into satellites. Levels that DFT puts deeper than 40 eV only keep DFT's energies, and are marked so. A level's make-up is Löwdin's, in the free atoms' orbitals.", "dipole_and_polarisability": "ωB97M-V without its VV10 term, in PySCF, with all electrons in x2c-TZVPPall and diffuse functions. The polarisability is the electronic part alone, from the dipole in small static fields."}, "checks_against_measurements": ["On 13 measured peak cross sections of main-group molecules (etchants, CO2 and halides of Si, Ga, Ge and Sn), BEB on Hartree–Fock's levels is off by a mean of 1.54 Å² (20.6%), and it misses the limits that were set beforehand (20% in values, 50% in their differences, and 85% of those with the right sign). Its mean signed error is -9.8%, and its largest is 3.71 Å². Its differences between related molecules are 38% off, and 10 of the 11 that are clearly not zero have the right sign. On those 13, BEB on G₀W₀'s levels is off by 22.7%, and misses the limits too. On 7 more (alcohols, oxides of nitrogen and C2H2), which are too few to judge, the two are off by 12.5% and 20.6%, or 16.1% and 19.5% with a rough value for SiMe4.", "The rates, and the cross sections away from the peak, aren't checked.", "On 240 measured photoelectron bands up to 20 eV, of 50 small closed-shell molecules with no metal (matched in order), G₀W₀ is off by a mean of 0.24 eV (1.6%) and at most 1.0 eV, which passes the limit of 3% that was set beforehand. On 58 measured first bands of closed shells, many with heavy atoms, G₀W₀ is off by a mean of 0.15 eV (1.3%) and at most 0.5 eV, which passes the limit of 3% that was set beforehand. Radicals' aren't checked.", "On 16 measured polarisabilities (of hydrides, halides, three metallocenes and OsO4), ωB97M-V is off by a mean of 0.31 Å³ (3.6%), which passes the limit of 6% that was set beforehand, as do its trends. Its mean signed error is -2.2%, and its largest is 0.93 Å³. Its differences between related molecules are 11% off, and 23 of the 23 that are clearly not zero have the right sign."], "vertical_ionisation_energy_eV": {"ωB97M-V": 10.4, "PBE0-D3(BJ)": 10.35, "r²SCAN-D4": 10.1, "B2GP-PLYP-D3(BJ)": 10.52}, "Hartree–Fock_orbitals_[binding_eV,kinetic_eV,electrons]": [[11.3, 54.6, 2, "moved to the ionisation energy"], [15.6, 77.1, 2], [16.5, 75.1, 2], [17.4, 80.0, 2], [17.9, 79.1, 2], [18.7, 92.1, 8], [19.1, 90.7, 6], [19.7, 87.5, 8], [20.2, 84.8, 8], [20.8, 80.3, 4], [21.9, 76.1, 4], [22.2, 75.2, 2], [22.9, 75.4, 4], [23.5, 72.1, 6], [24.2, 66.6, 4], [25.1, 74.4, 2], [26.0, 76.7, 2], [27.9, 70.1, 2], [29.8, 63.6, 2], [31.1, 60.4, 2], [41.0, 75.8, 2], [45.5, 104.2, 12], [47.2, 94.6, 6], [48.2, 89.7, 2], [312.9, 436.3, 10], [562.8, 794.3, 2], [717.6, 1013.4, 20]], "BEB_cross_section_Å²": {"12 eV": 0.138, "15 eV": 0.395, "20 eV": 1.16, "30 eV": 5.54, "50 eV": 11.7, "70 eV": 14.7, "100 eV": 16.3, "200 eV": 15.6, "500 eV": 10.6, "1000 eV": 6.81}, "its_peak": {"eV": 124, "Å²": 16.6}, "BEB_rate_coefficient_for_Maxwellian_electrons_m³_per_s": {"kT = 2 eV": {"value": 7.1e-17, "with_the_methods'_highest_and_lowest_ionisation_energies": [6.6e-17, 8.4e-17]}, "kT = 3 eV": {"value": 6.9e-16, "with_the_methods'_highest_and_lowest_ionisation_energies": [6.6e-16, 7.6e-16]}, "kT = 5 eV": {"value": 6.5e-15, "with_the_methods'_highest_and_lowest_ionisation_energies": [6.4e-15, 6.8e-15]}, "kT = 10 eV": {"value": 5.5e-14, "with_the_methods'_highest_and_lowest_ionisation_energies": [5.5e-14, 5.6e-14]}}, "on_G₀W₀'s_levels": {"G₀W₀_levels_[binding_eV,kinetic_eV,electrons,make-up]": [[10.7, 62.7, 2, "57% C 2p, 31% F 2p"], [13.8, 82.5, 2, "65% F 2p, 25% C 2p"], [14.2, 79.4, 2, "70% O 2p, 28% F 2p"], [15.6, 86.8, 4, "74% F 2p"], [16.2, 94.0, 8, "95% F 2p"], [16.7, 89.5, 6, "92% F 2p"], [17.0, 88.9, 6, "98% F 2p"], [17.5, 85.2, 6, "94% F 2p"], [17.7, 84.0, 4, "94% F 2p"], [18.2, 78.7, 4, "80% F 2p"], [19.2, 66.8, 2, "65% F 2p, 30% C 2p"], [20.0, 80.1, 4, "74% F 2p"], [20.7, 76.5, 4, "72% F 2p"], [21.1, 74.2, 4, "66% F 2p"], [21.6, 71.7, 4, "61% F 2p, 22% C 2p"], [21.8, 65.2, 2, "52% F 2p, 33% C 2p"], [22.5, 75.4, 2, "55% F 2p"], [23.3, 77.9, 2, "50% F 2p"], [24.8, 71.2, 2, "33% F 2p, 23% C 2p"], [26.3, 65.7, 2, "33% C 2s, 29% C 2p"], [27.3, 62.1, 2, "34% C 2s, 25% C 2p"], [35.0, 78.3, 2, "54% O 2s, 25% C 2p"], [39.3, 104.3, 12, "80% F 2s"], [40.6, 87.5, 2, "66% F 2s, 24% C 2s", "DFT's"], [40.9, 93.1, 6, "70% F 2s"], [286.1, 435.7, 10, "99% C 1s", "DFT's"], [526.0, 793.7, 2, "100% O 1s", "DFT's"], [675.6, 1012.8, 20, "100% F 1s", "DFT's"]], "BEB_cross_section_Å²": {"12 eV": 0.0977, "15 eV": 0.383, "20 eV": 2.25, "30 eV": 8.04, "50 eV": 15.1, "70 eV": 18.3, "100 eV": 19.9, "200 eV": 18.5, "500 eV": 12.3, "1000 eV": 7.9}, "its_peak": {"eV": 116, "Å²": 20.0}, "BEB_rate_coefficient_for_Maxwellian_electrons_m³_per_s": {"kT = 2 eV": 7.7e-17, "kT = 3 eV": 9.4e-16, "kT = 5 eV": 9.7e-15, "kT = 10 eV": 7.7e-14}, "agreement": "Its first level, at 10.66 eV, is 3% above ωB97M-V's vertical ionisation energy. Its peak is 21% above that on Hartree–Fock's levels, and its rate at kT = 3 eV is 36% above theirs."}, "in_ωB97M-V": {"dipole_moment_D": 0.61, "mean_polarisability_Å³": 11.1}, "atoms_in_ωB97X-D3(BJ)_Å": "F 0.000 0.000 0.000; C 1.269 0.031 0.347; F 1.727 1.253 0.517; C 2.011 -1.062 0.511; F 1.509 -2.283 0.350; O 3.303 -1.019 0.951; C 4.287 -1.016 -0.015; F 4.223 -2.115 -0.787; F 4.168 0.049 -0.829; C 5.671 -0.990 0.699; F 6.612 -0.822 -0.250; F 5.864 -2.177 1.304; C 5.853 0.132 1.768; F 5.136 -0.131 2.861; F 5.477 1.316 1.274; F 7.143 0.197 2.109", "run_times": ["ωB97X-D3(BJ) relaxations of a neutral species, with its vibrations, and its single points in four functionals and with spin–orbit coupling, and its ions at that structure, its Hartree–Fock orbitals and its dipole in small fields, in PySCF (16 atoms): 1,647 s on 16 vCPUs (AMD EPYC).", "ωB97X-D3(BJ) single points of a neutral and its cation, with the neutral's Hartree–Fock orbitals and G0W0 levels, in PySCF (16 atoms): 376 s on 16 vCPUs (Intel Xeon)."]}